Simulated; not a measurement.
{"formula": "Mo2SeS3", "space_group": "P-6m2", "property": "second-order optical susceptibility", "method": {"name": "r²SCAN perturbation theory to third order, for the electrons at low frequency with the ions held, on the structure from r²SCAN+rVV10", "program": "The DFT code, with our own scripts for the figures over directions", "known_error": "In our tests on CdTe, ZnGeP₂, GaAs and ZnO, whose gaps in r²SCAN are under 1.5 eV, the largest entries were 1.2, 1.2, 1.35 and 3.2 times those measured with infrared light (ZnO's by Zu et al., arXiv:2304.14532), and a smaller entry was far rougher."}, "notes": ["The response has local fields but no excitons, and keeps r²SCAN's own gap, which is about 1.1 eV on its k-mesh, though a mesh can miss the band edges.", "d is half of χ⁽²⁾, in Voigt's notation with x along a and z along c. Symmetry, and Kleinman's at low frequency, gives the entries that aren't listed, and all change sign in the inverted crystal.", "A powder's d is Kurtz and Perry's root mean square over orientations, which ignores phase matching. The largest d is a size, without its sign.", "Miller's ratio is the powder's d over the cube of the mean linear susceptibility.", "A direction in square brackets is a lattice vector's."], "caution": "The crystal's structure or ground state is in some doubt; see the notes after the results.", "structure": {"cell": {"a": 3.204, "c": 25.206}, "sites": [["Mo", "1a", 0, 0, 0], ["Mo", "1b", 0, 0, 0.5], ["Mo", "2h", "1/3", "2/3", 0.2456], ["Se", "2h", "1/3", "2/3", 0.4328], ["S", "2g", 0, 0, 0.1843], ["S", "2g", 0, 0, 0.307], ["S", "2h", "1/3", "2/3", 0.0613]], "relaxed_in": "r²SCAN+rVV10", "starting_structure": "a calculated one from the Alexandria database"}, "values": {"powder_d_pm_per_V": 2.34, "largest_d_with_pump_and_harmonic_polarised_alike_pm_per_V": 3.39, "light_polarised_for_that_d": "along [1 −1 0]", "d_pm_per_V": {"d22": 3.39}, "refractive_indices_for_light_polarised": {"across c": 3.893, "along c": 2.463}, "miller_ratio_pm_per_V": 0.002}, "ground_state": {"method": "r²SCAN+rVV10", "program": "dft", "energy_above_hull_meV_per_atom": 9, "magnetic_order": "none"}, "notes_on_the_results": {"notes": ["The remaining notes are on the crystal's structure and ground state.", "The crystal's relaxation began in space group P3m1 with 12 atoms in the primitive cell, and ended within 0.03 Å of the higher symmetry of space group P-6m2.", "At its size, the gap in r²SCAN+rVV10 is typically 20 to 40% too narrow, by our tests, and can be under half the real one."]}, "run_times": {"this_property": ["r²SCAN DFPT Raman tensors and χ⁽²⁾ with their ground state (12 atoms, 49 k-points, 338-point k-mesh for the density and further k-points of its own for the field's response): 2.2 min on 16 vCPUs (AMD EPYC)."]}}